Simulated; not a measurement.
{"subject": "Diffusion of one N adatom on bare θ-TaN(0001), ending in Ta", "series": ["Adatoms on bare θ-TaN(0001), ending in Ta, in which the adatom changes", "N adatoms on bare faces of compounds and semiconductors, in which the substrate changes"], "substrate": "The cell has Ta₄₈N₃₆ and one adatom, in 10.15 × 10.15 Å at 120°, and is 24.1 Å high. The slab was cut from the bulk crystal, with 7 atomic layers, and Ta outermost on both sides. The lowest 3 are held at the bulk's places. Its lattice constants are r²SCAN+rVV10's. θ-TaN has the structure of WC, and isn't the usual hexagonal phase, ε. Barrier films are mostly cubic or amorphous. The clean slab was relaxed in each semilocal method, also from one random shake, which found nothing lower by over 0.02 eV.", "method": {"rev-vdW-DF2": "Plane-wave PAW in the DFT code, with a cutoff of 510 eV (the middle of a smooth one), 3 × 3 k-points centred on Γ, Gaussian smearing of 0.15 eV extrapolated to zero, and a dipole correction. Sites and saddles were run without spin, unless a test of each found a lower magnetic state. Each site and saddle is converged to 0.03 eV/Å on DFT's own forces, and each saddle's DFT curvature along its path is negative or nearly zero, unless a doubt says otherwise. Forces had an SCF tolerance of 1e-6 eV an atom, which is looser than the default. Each energy had the default, and the program's search for lower electronic states. In a magnetic slab that search keeps the order of the slab's moments.", "r²SCAN+rVV10": "Converged in the same way in the same cell, with a cutoff of 510 eV. rev-vdW-DF2's points didn't give its barriers, so it had a search of its own, from those paths.", "RPBE": "Converged in the same way in the same cell, with a cutoff of 510 eV. Its points began at rev-vdW-DF2's, and it had no search of its own for other sites or paths.", "search": "The learned potential PET-MAD-S v1.6.0 and then PET-OMat-S v1.0.0, corrected to this case's 23 rev-vdW-DF2 points, proposed the structures. From 6 unlike places it found 2 sites and traced 3 paths between sites. Exchange with the surface's atoms isn't covered. Every energy here is DFT's, but which sites a saddle joins, and the stability of each point in other directions, rest on that corrected potential.", "left_out": "The energies have no zero-point or thermal part, and no spin–orbit coupling. The cell is neutral, and the surface has no defects but those named."}, "known_errors": ["Against 87 measured barriers on flat faces, mostly of metals, r²SCAN+rVV10's median error is 26% (0.08 eV), more often too high than too low, which misses our mark of 20%. Between cases that share an adatom or a substrate and differ by over 0.1 eV, it has the right order in 169 of 186 pairs, with a mean error of 47% of the mean difference. The measurements have errors too, and those of different laboratories sometimes differ severalfold. Only 9 of them aren't on metals (Ge(001), Si(001), TiO2(110), graphene), and there the median error is 31% (0.09 eV), or 26% in PBEsol.", "Against 26 measured adsorption energies of metal atoms, nearly all on metals, r²SCAN+rVV10's median error is 26% (0.53 eV; always guessing the measured median gives 15%), and it binds too strongly in 21. That misses our mark of 10%.", "A harder search from other starts, begun on another potential, was made for 19 random cases of this sort (4 slower ones, on the less symmetric faces above all, had not ended, and may do worse). It changed 1 of 18 barriers by over 0.03 eV (+0.12 eV), and 3 more had a value in only one of the searches. Rearranged structures are only met by chance, and it met one over 0.1 eV below the usual search's lowest in 4 of those cases. In one its lowest site was 0.1 eV (3%) lower.", "Thicker or wider slabs of this sort weren't tried with an adatom."], "meanings": "An adsorption energy is from the clean slab and the free atom, and is negative where the atom binds. A barrier for hopping is the highest saddle on the lowest route that was found from the adatom's lowest site to a copy of it, less that site's energy. A structure counts as rearranged, and not as a site, if an atom of the slab has left its place, or if the adatom lies over 2 Å below where it would touch the slab from above (by covalent radii).", "doubts": ["Some of these results are doubtful; see the notes after them."], "energies_eV": {"barrier for hopping, in the easiest direction": {"rev-vdW-DF2": 0.62, "r²SCAN+rVV10": 0.468, "RPBE": 0.554}, "adsorption energy": {"rev-vdW-DF2": -7.919, "r²SCAN+rVV10": -7.728, "RPBE": -7.385}}, "agreement_between_methods": ["The barrier for hopping spans 0.152 eV among these 3 methods, or 28% of their mean size.", "The adsorption energy spans 0.534 eV among these 3 methods, or 7% of their mean size.", "They agree on the sign of each energy that more than one of them gives."], "rates_per_second": {"about": "At 25, 100, 250 and 400 °C, for crossing one copy of that saddle from the site that its barrier counts from, by transition-state theory with no tunnelling or recrossing. The prefactors haven't been checked against measurements, and an error of 0.1 eV in a barrier changes a rate 49-fold at 25 °C and 5.6-fold at 400 °C.", "hopping, in the easiest direction": {"prefactor": "6.2e12, 7.8e12, 1.1e13, 1.4e13 (assumed to be kT/h, so these rates may be tenfold off or more)", "rev-vdW-DF2": "2.1e2, 3.3e4, 1.2e7, 3.2e8", "r²SCAN+rVV10": "7.6e4, 3.7e6, 3.4e8, 4.4e9", "RPBE": "2.7e3, 2.6e5, 5.0e7, 1.0e9", "fastest_over_slowest": "3.7e2, 1.1e2, 29, 14"}}, "routes_in_rev-vdW-DF2": {"barrier for hopping, in the easiest direction": "Routes of this height span the whole plane. On the corrected potential one of them has 3 moves, of 1.4, 0.5 and 1.4 Å, and advances by (2.5, -1.5) Å."}, "sites_and_saddles_in_rev-vdW-DF2": {"lowest site": {"nearest_neighbours_A": "3 Ta at 2.03", "height_over_the_clean_slab's_outermost_atom_A": 1.18, "most_displaced_atom_of_the_slab": "Ta, by 0.04 Å", "adatom's_Bader_charge_e": -1.41, "adatom's_Hirshfeld_moment_muB": 0.0, "change_in_the_work_function_eV": 0.03, "atoms_around_the_adatom_A": "N 0.00 0.00 0.00; Ta 1.68 0.00 -1.14; Ta -0.84 -1.45 -1.14; Ta -0.84 1.45 -1.14; N 0.00 0.00 -2.66; Ta 1.70 2.94 -1.20; Ta 1.70 -2.94 -1.20; Ta -3.39 0.00 -1.20; N 2.54 1.46 -2.65; N -0.01 2.93 -2.65; N -2.54 1.47 -2.65; N 2.54 -1.46 -2.65; N -0.01 -2.93 -2.65; N -2.54 -1.47 -2.65"}, "saddle of the hop": {"energy_over_the_lowest_site_eV": 0.62, "nearest_neighbours_A": "2 Ta at 1.94", "height_over_the_clean_slab's_outermost_atom_A": 1.21, "most_displaced_atom_of_the_slab": "Ta, by 0.08 Å", "adatom's_Bader_charge_e": -1.38, "adatom's_Hirshfeld_moment_muB": 0.0, "change_in_the_work_function_eV": 0.01, "adatom's_rough_share_of_the_motion_along_the_path": 0.94, "atoms_around_the_adatom_A": "N 0.00 0.00 0.00; Ta 1.29 0.84 -1.18; Ta -1.37 -0.70 -1.18; Ta 1.22 -2.12 -1.17; N -0.48 0.82 -2.67; Ta -1.32 2.29 -1.19; N -0.49 -2.11 -2.67; N 2.07 -0.64 -2.67; Ta 3.79 -0.65 -1.22; Ta -1.33 -3.61 -1.22; N 2.07 2.32 -2.70; N -3.04 -0.64 -2.70; Ta 1.22 3.74 -1.22; Ta -3.85 0.81 -1.22"}, "other site 1": {"energy_over_the_lowest_site_eV": 0.488, "nearest_neighbours_A": "2 Ta at 1.95, 1 Ta at 2.23", "height_over_the_clean_slab's_outermost_atom_A": 1.06, "most_displaced_atom_of_the_slab": "Ta, by 0.14 Å", "adatom's_Bader_charge_e": -1.45, "adatom's_Hirshfeld_moment_muB": 0.0, "change_in_the_work_function_eV": -0.11, "atoms_around_the_adatom_A": "N 0.00 0.00 0.00; Ta 0.52 1.58 -1.01; Ta 0.52 -1.58 -1.01; Ta -1.99 0.00 -1.00; N 1.43 0.00 -2.52; N -1.13 1.48 -2.51; N -1.13 -1.48 -2.51; Ta 3.15 0.00 -1.06; Ta -2.00 2.98 -1.07; Ta -2.00 -2.98 -1.07; N 1.44 2.95 -2.55; N 1.44 -2.95 -2.55"}}, "in_the_other_searches": {"r²SCAN+rVV10": {"lowest site": {"nearest_neighbours_A": "3 Ta at 2.02", "size_of_the_adatom's_moment_muB": 0.0}, "saddle of the easiest hop": {"nearest_neighbours_A": "2 Ta at 1.93", "size_of_the_adatom's_moment_muB": 0.02}}}, "clean_surface": {"work_function_eV": {"rev-vdW-DF2": 5.22, "r²SCAN+rVV10": 5.22, "RPBE": 4.92}, "top_layer's_d_band_centre_from_the_Fermi_level_eV": {"rev-vdW-DF2": {"Ta": 1.27}}, "largest_Hirshfeld_moment_of_an_atom_muB": {"rev-vdW-DF2": 0.0, "r²SCAN+rVV10": 0.32, "RPBE": 0.0}}, "free_atom": {"moment_muB": {"rev-vdW-DF2": 3.0, "r²SCAN+rVV10": 3.0, "RPBE": 3.0}}, "notes_on_the_results": {"doubts": ["For the clean slab, the program warned in r²SCAN+rVV10 that a lower magnetic order may exist.", "For the clean slab, the program warned in r²SCAN+rVV10 that it couldn't confirm the electronic state as the lowest.", "The clean slab is magnetic in r²SCAN+rVV10 (up to 0.32 μB on an atom), but not in rev-vdW-DF2 and RPBE. That magnetism may be an error of the functional, which its values then carry."]}, "run_times": ["r²SCAN+rVV10 relaxation of a clean slab (84 atoms): 3,736 s on 16 vCPUs (AMD EPYC).", "rev-vdW-DF2 relaxation of a clean slab, 2 runs (84 atoms): 76 to 416 s each on 16 vCPUs (AMD EPYC).", "search for sites and paths on the learned potential PET-MAD-S v1.6.0 (85 atoms): 96 s on 8 vCPUs (AMD EPYC).", "rev-vdW-DF2 single points that steer the search in the DFT code (85 atoms): 176 s on 16 vCPUs (AMD EPYC).", "search for sites and paths on the learned potential PET-OMat-S v1.0.0, corrected to the DFT points so far, 8 runs (85 atoms): 81 to 241 s each on 8 vCPUs (AMD EPYC, Intel Xeon).", "rev-vdW-DF2 points that settle a minimum, and its search for lower states, in the DFT code, 2 runs (85 atoms): 410 to 453 s each on 16 vCPUs (AMD EPYC).", "rev-vdW-DF2 points that settle a saddle, and its search for lower states, in the DFT code, 2 runs (85 atoms): 434 to 1,320 s each on 16 vCPUs (AMD EPYC).", "rev-vdW-DF2 single point of a clean slab, with the search for lower states, in the DFT code (84 atoms): 363 s on 16 vCPUs (AMD EPYC).", "rev-vdW-DF2 states of a free atom in the DFT code (1 atoms): 34 s on 8 vCPUs (AMD EPYC).", "rev-vdW-DF2 single points for the adatom's vibrations in the DFT code, 2 runs (85 atoms): 229 to 242 s each on 16 vCPUs (AMD EPYC).", "r²SCAN+rVV10 single point of a clean slab, with the search for lower states, in the DFT code (84 atoms): 2,567 s on 16 vCPUs (AMD EPYC).", "r²SCAN+rVV10 states of a free atom in the DFT code (1 atoms): 41 s on 8 vCPUs (AMD EPYC).", "r²SCAN+rVV10 points that settle a minimum, and its search for lower states, in the DFT code, 4 runs (85 atoms): 2,521 to 4,253 s each on 16 vCPUs (AMD EPYC).", "r²SCAN+rVV10 points that settle a saddle, and its search for lower states, in the DFT code, 2 runs (85 atoms): 4,474 to 6,213 s each on 16 vCPUs (AMD EPYC).", "r²SCAN+rVV10 single points that steer the search in the DFT code (85 atoms): 387 s on 16 vCPUs (AMD EPYC).", "RPBE relaxation of a clean slab, 2 runs (84 atoms): 134 to 441 s each on 16 vCPUs (AMD EPYC).", "RPBE single point of a clean slab, with the search for lower states, in the DFT code (84 atoms): 514 s on 16 vCPUs (AMD EPYC).", "RPBE states of a free atom in the DFT code (1 atoms): 16 s on 8 vCPUs (AMD EPYC).", "RPBE points that settle a minimum, and its search for lower states, in the DFT code (85 atoms): 445 s on 16 vCPUs (AMD EPYC).", "RPBE points that settle a saddle, and its search for lower states, in the DFT code, 2 runs (85 atoms): 752 to 756 s each on 16 vCPUs (AMD EPYC)."]}